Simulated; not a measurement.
{"title": "Next cycle's ligand exchange, on α-cristobalite SiO₂(101) with 4.9 single silanols per nm²: first MgCp₂ binds at O–H and loses Cp as CpH; then H₂O replaces the grafted group's Cp with OH, releasing CpH; and in this step SiCl₄ binds at the grafted group's O–H and loses Cl as HCl", "sort": "next cycle's ligand exchange", "process": "Steps of this sort occur in a precursor's half-cycle of atomic layer deposition. These molecules and this surface are one of many combinations that were calculated for comparison, and need not be a working process.", "equation": "Mg–O–H* + SiCl₄ → Mg–O–SiCl₃* + HCl", "notation": "A star marks what is bound to the surface. The atoms before a grafted atom count the surface's hydrogens that its ligands have taken, and it may be bonded to more. Cp is cyclopentadienyl.", "surface": "α-cristobalite SiO₂(101) with 4.9 single silanols per nm², carrying the product of O–H* + MgCp₂ → O–Mg(C₅H₅)* + CpH, and then of O–Mg(C₅H₅)* + H₂O → O–Mg(OH)* + CpH. Its Mg atom is bonded to two O and one OH of the face's own", "molecules": ["MgCp₂, bis(cyclopentadienyl)magnesium", "H₂O, water", "SiCl₄, silicon tetrachloride", "HCl, hydrogen chloride"], "series": [{"series": "on α-cristobalite SiO₂(101) with 4.9 single silanols per nm²: first MgCp₂ binds at O–H and loses Cp as CpH; then H₂O replaces the grafted group's Cp with OH, releasing CpH; and in this step MCl₄ binds at the grafted group's O–H and loses Cl as HCl", "what_changes": "the central atom M", "here": "Si"}, {"series": "on α-cristobalite SiO₂(101) with 4.9 single silanols per nm², at a grafted M–OH: SiCl₄ binds at O–H and loses Cl as HCl", "what_changes": "the hydroxide or amide that is grafted beneath", "here": "Mg(OH)"}], "method": {"slab": "The slab was cut from the bulk crystal, with two sheets of tetrahedra. Its lowest layers are held at the bulk's places, and their cut bonds are capped with H. Its top was annealed with the learned potential PET-MAD-S 1.6, and r²SCAN+rVV10 then chose among several forms. The cell has r²SCAN+rVV10's own lattice constants. For this record DFT relaxed all but the 40 held atoms of the slab's 114 (MgSi₃₂H₁₆O₆₅), in a periodic cell of 12.86 by 12.86 Å at 99° (1.63 nm²) that is 27.5 Å high. Any DFT that went into making the slab beforehand, as for its lattice constants, was done in our DFT code, another plane-wave PAW code.", "dft": "Plane-wave PAW DFT in VASP 6.6.1, with a cutoff of 500 eV, the Γ point alone, Gaussian smearing of 0.01 eV and a dipole correction. Each gas is one molecule in a box, at the same cutoff. The PAW datasets are VASP's Cl_h, H_GW, Mg, O_GW_new and Si, whose projectors are applied in real space on slabs. Structures were converged on r²SCAN+rVV10's own forces, to 0.03 eV/Å unless a doubt says otherwise, by our optimiser, in which a learned potential only chooses the next point. Each energy is then a single point from a fresh start, with its total moment held at a whole number. Where a closed shell on a slab had orbitals that polarise easily, or a narrow gap, a start with opposed moments was tried too, and a triplet if that won, if the gap was narrow or, in r²SCAN+rVV10, if one atom had filled and empty levels close together. A molecule with a small gap was tried at other total moments. Other methods began from r²SCAN+rVV10's moments, and on a slab kept an open shell's total. The lowest state is given, and that search can miss a lower one. The values in HSE06-D3(BJ), rev-vdW-DF2 and RPBE are such single points on r²SCAN+rVV10's structures, and not those methods' own minima or saddles. RPBE has no dispersion term, so can put a state that dispersion binds, as it does a large adsorbed molecule, far too high. Short launches in RPBE start each run, seed its spins, and print the charges of r²SCAN+rVV10's orbitals, which they then hold still. Their energies and forces, of which VASP can warn, aren't used.", "search": "Paths were searched with the potential PET-MAD (PET-MAD-S 1.6, learned from r²SCAN without spin), with D3(BJ) added. From 6 choices of reacting atoms it relaxed 205 poses with the bonds half made, tried to climb from 32 of them to saddles, and drove the bonds from 20 other starts, and found 21 paths, repeats included. The choices were of these sorts: at an OH bonded to one Mg, with that group's own hydrogen; at an OH bonded to one Mg, whose proton is passed on by an OH bonded to one Si; at an OH bonded to one Mg, whose proton is passed on by an OH bonded to one Mg and one Si. A second learned potential made 162 further searches for saddles and relaxed 200 poses of the adsorbed gas. 5 of the lowest paths were then tried in DFT. The record gives one that runs downhill from the gas if there is one, and otherwise the lowest, preferring those without side reactions. Each saddle has a negative curvature in DFT, and was followed down on both sides. A lower path, or another reaction altogether, may exist. Any barrier between the gas and the path's start wasn't searched for in DFT.", "clusters": "A value “on a cluster” is the slab's in HSE06-D3(BJ), plus the named method's less HSE06-D3(BJ)'s on H10Cl4MgO6Si4, which is cut from each structure around the reacting atoms, with H on its 7 cut bonds. A gas is its own cluster. Those runs are PySCF's, all-electron and scalar-relativistic (X2C), with density fitting and no counterpoise correction. The functionals are in x2c-TZVPPall with added diffuse functions, and the VV10 and rVV10 terms are evaluated on densities that were converged without them. Whatever the cluster leaves out, such as most of a molecule's binding by dispersion, stays the hybrid's. As a test of the cut, the change from r²SCAN+rVV10 to HSE06-D3(BJ) in the barrier differs by 0.02 eV between cluster and slab, or 6% of that value. In six other cases, ωB97M-V's values on a cluster lay a mean 0.07 eV (6%) from its values on the whole slab in our DFT code, mostly binding more, and 0.19 eV (25%) for one adsorption.", "zero_point_terms": "They are harmonic, from the vibrations of 11 atoms at and around the reacting bonds, with all the others held. Each is for r²SCAN+rVV10's own states, and needn't suit a method whose value is between others. DFT's are from central differences of 0.03 Å, which soften the turning of an X–H, so that a free H₂'s or HF's reads up to about 200i cm⁻¹. "}, "known_errors": ["This sort of step missed our check against measurements. Against 4 measured apparent activation energies, of silanes with silica's OH and of water with Al–CH₃, with zero-point terms added, r²SCAN+rVV10 was off by 0.27 eV on average (31% of their mean size), and too low in 2. On the same structures the error was 0.26 eV (30%) in HSE06-D3(BJ), 0.28 eV (33%) in rev-vdW-DF2, 0.48 eV (56%) in RPBE. Of 5 differences over 0.3 eV between those cases, r²SCAN+rVV10 had the right sign in 3, and was off by 0.45 eV (55%) on average. One reference was measured in supercritical CO₂, and one is our slope through two measured rates. No barrier of a metal precursor, or on a nitride, was checked. As a rough test of energies, one molecule's ligand exchanges in r²SCAN+rVV10 released this share of a whole cycle's measured heat, which includes the film's condensation: 72% for Al₂O₃. These checks, and any counts of repeated searches, are from calculations in our DFT code, another code. On our DFT code's structures for 81 cases, VASP's barriers and energies differed from that code's by a mean 0.016 eV in r²SCAN+rVV10 (1.4% of their mean size), by 0.009 eV or less in HSE06-D3(BJ) and RPBE (under 1%), and by 0.031 eV in rev-vdW-DF2 (3%). In the 38 quickest of 64 cases that were repeated whole, r²SCAN+rVV10's values differed by a median 0.013 eV (1%). But three of those searches ended with another path or site, and had values up to fourfold, or 1.5 eV, apart.", "In 97 random steps of this kind, searched with one potential, a second search with twice the tries found a path more than 0.1 eV lower, or one with no barrier, in 16, where barriers averaged 0.9 eV. Three slower ones hadn't ended, and neither search can find a mechanism that wasn't among its routes.", "In our DFT code, a finer k-mesh moved barriers and reaction energies by under 0.01 eV on average (under 1%), and by 0.17 eV at most.", "Energies are electronic ones, extrapolated to no smearing, with no zero-point, thermal or entropy terms and no spin–orbit coupling. They hold for this slab and coverage, and the slab's size wasn't varied for this case."], "doubts": ["Some of these results are doubtful; see the notes after them."], "reacting_bonds": {"site_and_mechanism": "at an OH bonded to one Mg, whose proton is passed on by an OH bonded to one Si", "bonds_to_form": ["H109–Cl117", "Si115–O113", "H114–O105"], "bonds_to_break": ["O105–H109", "Si115–Cl117", "O113–H114"]}, "outcome": "Two saddles were found on the path. The path's largest rise is from intermediate 1 to the products apart.", "values": [{"quantity": "barrier", "definition": "The energy of saddle 2 less that of intermediate 1. It's the path's largest rise from a minimum to a later saddle. In rev-vdW-DF2, another of the path's saddles or minima gives a larger value, which is the one given.", "eV": {"r²SCAN+rVV10": 0.4, "HSE06-D3(BJ)": 0.43, "rev-vdW-DF2": 0.37, "RPBE": 0.18, "ωB97M-V on a cluster": 0.61}, "agreement": "The slab's 3 methods with dispersion span 0.06 eV, or 15% of r²SCAN+rVV10's value.", "zero_point_term_to_add_eV": {"r²SCAN+rVV10": -0.12}}, {"quantity": "saddle's energy from the gas", "definition": "The energy of saddle 2 less that of the reactants apart. It's negative where the saddle lies below the gas's level. In RPBE, another of the path's saddles or minima gives a larger value, which is the one given.", "eV": {"r²SCAN+rVV10": -1.08, "HSE06-D3(BJ)": -1.08, "rev-vdW-DF2": -0.92, "RPBE": -0.24, "ωB97M-V on a cluster": -1.0}, "agreement": "The slab's 3 methods with dispersion agree on the sign, and span 0.16 eV, or 15% of r²SCAN+rVV10's value. RPBE, without dispersion, has the same sign as r²SCAN+rVV10.", "zero_point_term_to_add_eV": {"r²SCAN+rVV10": -0.06}}, {"quantity": "reverse barrier, out of an earlier well", "definition": "The energy of saddle 1 less that of intermediate 1. It's the largest such rise on the way back from the path's end. In RPBE, another of the path's saddles or minima gives a larger value, which is the one given. Intermediate 1 comes before the step's own change is complete, and from the path's end back to it the largest rise is only 0.13 eV in r²SCAN+rVV10.", "eV": {"r²SCAN+rVV10": 0.21, "HSE06-D3(BJ)": 0.23, "rev-vdW-DF2": 0.17, "RPBE": 0.3, "ωB97M-V on a cluster": 0.23}, "agreement": "The slab's 3 methods with dispersion span 0.06 eV, or 29% of r²SCAN+rVV10's value.", "zero_point_term_to_add_eV": {"r²SCAN+rVV10": 0.02}}, {"quantity": "largest rise", "definition": "Each method's own largest rise from one state to a later one, between the reactants and the products, among the states that it calculated. In r²SCAN+rVV10 it's from intermediate 1 to the products apart.", "eV": {"r²SCAN+rVV10": 0.74, "HSE06-D3(BJ)": 0.73, "rev-vdW-DF2": 0.65, "RPBE": 0.18, "ωB97M-V on a cluster": 0.8}, "agreement": "The slab's 3 methods with dispersion span 0.09 eV, or 12% of r²SCAN+rVV10's value.", "zero_point_term_to_add_eV": {"r²SCAN+rVV10": -0.12}}, {"quantity": "adsorption energy", "definition": "The energy of the adsorbed complex less that of the reactants apart. It's negative where the gas binds. In that state O113–Si115 formed already, though none of the step's bonds has parted. Only places near the reacting sites were searched.", "eV": {"r²SCAN+rVV10": -1.49, "HSE06-D3(BJ)": -1.49, "rev-vdW-DF2": -1.29, "RPBE": -0.39, "ωB97M-V on a cluster": -1.57}, "agreement": "The slab's 3 methods with dispersion agree on the sign, and span 0.20 eV, or 13% of r²SCAN+rVV10's value. RPBE, without dispersion, has the same sign as r²SCAN+rVV10.", "zero_point_term_to_add_eV": {"r²SCAN+rVV10": 0.09}}, {"quantity": "reaction energy", "definition": "The energy of the products apart less that of the reactants apart. It's negative where the step releases energy. The surface after was relaxed from this path's end, and may not be in its lowest form.", "eV": {"r²SCAN+rVV10": -0.75, "HSE06-D3(BJ)": -0.78, "rev-vdW-DF2": -0.64, "RPBE": -0.48, "ωB97M-V on a cluster": -0.81}, "agreement": "The slab's 3 methods with dispersion agree on the sign, and span 0.14 eV, or 19% of r²SCAN+rVV10's value. RPBE, without dispersion, has the same sign as r²SCAN+rVV10.", "zero_point_term_to_add_eV": {"r²SCAN+rVV10": -0.06}}, {"quantity": "reaction energy to the lowest product found", "definition": "The same equation's energy, to the lowest product of a separate search over sites and conformers, which a learned potential proposed and DFT relaxed. No path to that product was calculated. This case's series take this value. Its route or site, before it relaxed: at an OH bonded to one Mg, whose proton is passed on by an OH bonded to one Si. In it O105 is bonded to H114, Si82 and Mg112; O113 is bonded to Si115 and Mg112; H114 is bonded to O105; Si115 is bonded to O113, Cl119, Cl118 and Cl116.", "eV": {"r²SCAN+rVV10": -0.98, "HSE06-D3(BJ)": -1.04, "rev-vdW-DF2": -0.83, "RPBE": -0.57}, "agreement": "The slab's 3 methods with dispersion agree on the sign, and span 0.21 eV, or 21% of r²SCAN+rVV10's value. RPBE, without dispersion, has the same sign as r²SCAN+rVV10."}, {"quantity": "reaction energy before anything leaves", "definition": "The energy of the path's end less that of the reactants apart.", "eV": {"r²SCAN+rVV10": -1.21, "HSE06-D3(BJ)": -1.25, "rev-vdW-DF2": -1.07, "RPBE": -0.54, "ωB97M-V on a cluster": -1.21}, "agreement": "The slab's 3 methods with dispersion agree on the sign, and span 0.18 eV, or 15% of r²SCAN+rVV10's value. RPBE, without dispersion, has the same sign as r²SCAN+rVV10.", "zero_point_term_to_add_eV": {"r²SCAN+rVV10": -0.01}}, {"quantity": "desorption energy of what leaves", "definition": "The energy of the products apart less that of the path's end. It includes the surface's relaxation afterwards, and no barrier to it was searched for.", "eV": {"r²SCAN+rVV10": 0.47, "HSE06-D3(BJ)": 0.47, "rev-vdW-DF2": 0.43, "RPBE": 0.06, "ωB97M-V on a cluster": 0.4}, "agreement": "The slab's 3 methods with dispersion agree on the sign, and span 0.04 eV, or 9% of r²SCAN+rVV10's value. RPBE, without dispersion, has the same sign as r²SCAN+rVV10.", "zero_point_term_to_add_eV": {"r²SCAN+rVV10": -0.06}}], "rate_constants": {"about": "log₁₀ of rates in s⁻¹ over one saddle at one site, by harmonic transition-state theory. Each takes its method's energies, and r²SCAN+rVV10's quantum vibrations of the atoms that the zero-point terms cover, with those under 50 cm⁻¹ raised to that. The spread is that of the methods with dispersion. It isn't the whole error, since tunnelling, other paths, anharmonic motion and the other atoms' entropy are left out. None is given where a barrier is too low for the theory, or from a molecule that the method binds by under 3kT. They haven't been checked against measurements, and aren't rates of growth or etching.", "tables": [{"of": "From intermediate 1 over saddle 2. In rev-vdW-DF2 another saddle or minimum gives a larger rise, so there the step is probably slower. The products lie above this saddle, so the whole step can be far slower.", "rates": [{"celsius": 100, "log10_per_second": {"r²SCAN+rVV10": 8.4, "HSE06-D3(BJ)": 8.0, "rev-vdW-DF2": 9.6, "RPBE": 11.4, "ωB97M-V on a cluster": 5.6}, "spread_in_decades": 4.0}, {"celsius": 200, "log10_per_second": {"r²SCAN+rVV10": 9.2, "HSE06-D3(BJ)": 8.9, "rev-vdW-DF2": 10.1, "RPBE": 11.5, "ωB97M-V on a cluster": 7.0}, "spread_in_decades": 3.1}, {"celsius": 300, "log10_per_second": {"r²SCAN+rVV10": 9.7, "HSE06-D3(BJ)": 9.4, "rev-vdW-DF2": 10.4, "RPBE": 11.6, "ωB97M-V on a cluster": 7.8}, "spread_in_decades": 2.6}, {"celsius": 400, "log10_per_second": {"r²SCAN+rVV10": 10.0, "HSE06-D3(BJ)": 9.8, "rev-vdW-DF2": 10.7, "RPBE": 11.7, "ωB97M-V on a cluster": 8.5}, "spread_in_decades": 2.2}]}, {"of": "Backwards from intermediate 1 over saddle 1. In RPBE another saddle or minimum gives a larger rise, so there the step is probably slower.", "rates": [{"celsius": 100, "log10_per_second": {"r²SCAN+rVV10": 9.0, "HSE06-D3(BJ)": 8.8, "rev-vdW-DF2": 9.5, "RPBE": null, "ωB97M-V on a cluster": 8.8}, "spread_in_decades": 0.7}, {"celsius": 200, "log10_per_second": {"r²SCAN+rVV10": 9.7, "HSE06-D3(BJ)": 9.5, "rev-vdW-DF2": 10.1, "RPBE": null, "ωB97M-V on a cluster": 9.5}, "spread_in_decades": 0.6}, {"celsius": 300, "log10_per_second": {"r²SCAN+rVV10": 10.1, "HSE06-D3(BJ)": 9.9, "rev-vdW-DF2": 10.4, "RPBE": null, "ωB97M-V on a cluster": 9.9}, "spread_in_decades": 0.5}, {"celsius": 400, "log10_per_second": {"r²SCAN+rVV10": 10.4, "HSE06-D3(BJ)": 10.3, "rev-vdW-DF2": 10.7, "RPBE": null, "ωB97M-V on a cluster": 10.2}, "spread_in_decades": 0.5}]}]}, "notes": ["Where two minima follow each other on the path, the saddle between them wasn't located. They can differ in conformation or in bonding.", "HSE06-D3(BJ)'s exact exchange is on VASP's coarser grid (PRECFOCK = Fast). "], "states": {"about": "All of these are r²SCAN+rVV10's, unless a key names another method. An atom's number is its place in the cell, and a bonded neighbour is any atom within about 1.3 times the sum of the covalent radii, which at a saddle can be a mere contact. Energies count from the surface before the step, with any arriving gas far away. An imaginary wavenumber is from DFT's curvature along a direction that the optimiser's model gave, so its size is roughly a lower limit. Stiff vibrations are the harmonic ones above 1300 cm⁻¹, of the atoms around the reacting bonds alone. A slab's gap and edges are those of the whole thin slab at its k-points, surface states and underside included, so they aren't the material's own. Where a molecule has no bound empty level, its LUMO is a state of its box. The dipole is the whole cell's, and is positive where its positive end is on top. Bader's charges are from VASP's smooth valence density, in basins that critic2 found, and in tests lay up to 0.23 e from those of our DFT code (about 6% of Si's, and 10% of H's). ", "in_order": [{"state": "the surface before the step", "is": "a minimum", "lengths_Å": {"H114–O105": 3.11, "O105–H109": 1.04, "O113–H114": 0.95}, "stiff_vibrations_per_cm": [2421, 3918], "bonded_neighbours_Å": {"O105": "H109 1.04, Si82 1.60", "H109": "O105 1.04", "O113": "H114 0.95, Mg112 1.84", "H114": "O113 0.95"}, "bader_charges_e": {"O105": -1.52, "H109": 0.68, "O113": -1.4, "H114": 0.62}, "gap_eV": {"r²SCAN+rVV10": 5.62, "HSE06-D3(BJ)": 6.67}, "band_edges_from_the_vacuum_eV": {"r²SCAN+rVV10": {"highest_filled": -7.2, "lowest_empty": -1.58}, "HSE06-D3(BJ)": {"highest_filled": -8.13, "lowest_empty": -1.46}}, "dipole_e_Å": -0.01}, {"state": "the arriving gas", "is": "a molecule of SiCl₄", "lengths_Å": {"Si115–Cl117": 2.02}, "bonded_neighbours_Å": {"Si115": "Cl117 2.02, Cl119 2.02, Cl118 2.02, Cl116 2.02", "Cl117": "Si115 2.02"}, "bader_charges_e": {"Si115": 2.91, "Cl117": -0.73}, "homo_lumo_gap_eV": {"r²SCAN+rVV10": 7.12, "HSE06-D3(BJ)": 7.92}}, {"state": "the adsorbed complex", "is": "a minimum off the path, the lowest that was found with the gas whole, which may lie at another site", "energy_eV": -1.49, "lengths_Å": {"Si115–Cl117": 2.37, "Si115–O113": 1.68, "Cl117–Mg112": 2.37}, "stiff_vibrations_per_cm": [3676, 3689], "bonded_neighbours_Å": {"Mg112": "O98 1.89, O113 2.09, O104 2.25, O105 2.25, O78 2.33, Cl117 2.37", "O113": "H114 0.97, Si115 1.68, Mg112 2.09", "Si115": "O113 1.68, Cl118 2.03, Cl119 2.04, Cl116 2.23, Cl117 2.37", "Cl117": "Si115 2.37, Mg112 2.37"}, "bader_charges_e": {"Mg112": 1.7, "O113": -1.51, "Si115": 2.93, "Cl117": -0.75, "sum over the atoms from the gas": -0.02}, "gap_eV": {"r²SCAN+rVV10": 5.51, "HSE06-D3(BJ)": 6.37}, "dipole_e_Å": -0.63, "other_bonds_since_the_reactants": "O105–Mg112 and Mg112–Cl117 formed"}, {"state": "the path's start", "is": "a minimum", "energy_eV": -1.4, "lengths_Å": {"H109–Cl117": 3.67, "Si115–O113": 1.68, "H114–O105": 3.4, "O105–H109": 0.97, "Si115–Cl117": 2.39, "O113–H114": 0.97}, "other_bonds_since_the_reactants": "O105–Mg112 and Mg112–Cl117 formed"}, {"state": "saddle 1", "is": "a saddle", "energy_eV": -1.28, "lengths_Å": {"H109–Cl117": 3.62, "Si115–O113": 1.68, "H114–O105": 3.32, "O105–H109": 0.97, "Si115–Cl117": 2.66, "O113–H114": 0.97}, "angles_deg": {"O105–H109–Cl117": 76, "Si115–Cl117–H109": 102, "Cl117–Si115–O113": 76, "H114–O113–Si115": 111, "H109–O105–H114": 156, "O113–H114–O105": 60}, "stiff_vibrations_per_cm": [3688, 3745], "bonded_neighbours_Å": {"O105": "H109 0.97, Si82 1.65, Mg112 2.24", "H109": "O105 0.97", "O113": "H114 0.97, Si115 1.68, Mg112 2.11", "H114": "O113 0.97", "Si115": "O113 1.68, Cl118 2.02, Cl116 2.03, Cl119 2.12, Cl117 2.66", "Cl117": "Mg112 2.31, Si115 2.66"}, "bader_charges_e": {"O105": -1.5, "H109": 0.69, "O113": -1.49, "H114": 0.68, "Si115": 2.94, "Cl117": -0.76}, "gap_eV": {"r²SCAN+rVV10": 5.1, "HSE06-D3(BJ)": 5.94}, "dipole_e_Å": -0.69, "other_bonds_since_the_reactants": "O105–Mg112 and Mg112–Cl117 formed"}, {"state": "intermediate 1", "is": "a minimum", "energy_eV": -1.49, "lengths_Å": {"H109–Cl117": 2.26, "Si115–O113": 1.65, "H114–O105": 2.72, "O105–H109": 0.98, "Si115–Cl117": 3.72, "O113–H114": 0.97}, "stiff_vibrations_per_cm": [3491, 3670], "bonded_neighbours_Å": {"O105": "H109 0.98, Si82 1.63, Mg112 2.17", "H109": "O105 0.98", "O113": "H114 0.97, Si115 1.65, Mg112 2.25", "H114": "O113 0.97", "Si115": "O113 1.65, Cl116 2.00, Cl118 2.01, Cl119 2.03", "Cl117": "Mg112 2.32"}, "bader_charges_e": {"O105": -1.56, "H109": 0.72, "O113": -1.49, "H114": 0.68, "Si115": 2.99, "Cl117": -0.82}, "gap_eV": {"r²SCAN+rVV10": 4.87, "HSE06-D3(BJ)": 5.69}, "dipole_e_Å": -0.43, "other_bonds_since_the_reactants": "O105–Mg112 and Mg112–Cl117 formed, and Mg112–O113 lengthened by over a fifth"}, {"state": "intermediate 2", "is": "a minimum", "energy_eV": -1.39, "lengths_Å": {"H109–Cl117": 2.5, "Si115–O113": 1.64, "H114–O105": 1.69, "O105–H109": 0.97, "Si115–Cl117": 3.76, "O113–H114": 1.0}, "other_bonds_since_the_reactants": "Mg112–Cl117 formed, and O78–Mg112 parted"}, {"state": "saddle 2", "is": "a saddle", "energy_eV": -1.08, "lengths_Å": {"H109–Cl117": 1.47, "Si115–O113": 1.58, "H114–O105": 1.03, "O105–H109": 1.29, "Si115–Cl117": 4.05, "O113–H114": 1.5}, "angles_deg": {"O105–H109–Cl117": 164, "Si115–Cl117–H109": 72, "Cl117–Si115–O113": 52, "H114–O113–Si115": 133, "H109–O105–H114": 97, "O113–H114–O105": 159}, "stiff_vibrations_per_cm": [1449, 2621], "bonded_neighbours_Å": {"O105": "H114 1.03, Si82 1.65", "H109": "Cl117 1.47", "O113": "Si115 1.58, Mg112 1.97", "H114": "O105 1.03", "Si115": "O113 1.58, Cl118 2.02, Cl119 2.02, Cl116 2.11", "Cl117": "H109 1.47, Mg112 2.78"}, "bader_charges_e": {"O105": -1.46, "H109": 0.53, "O113": -1.55, "H114": 0.7, "Si115": 2.98, "Cl117": -0.62}, "gap_eV": {"r²SCAN+rVV10": 5.6, "HSE06-D3(BJ)": 6.54}, "dipole_e_Å": -0.11, "other_bonds_since_the_reactants": "Mg112–Cl116 and Mg112–Cl117 formed, and O78–Mg112 parted"}, {"state": "the path's end", "is": "a minimum", "energy_eV": -1.21, "lengths_Å": {"H109–Cl117": 1.34, "Si115–O113": 1.58, "H114–O105": 1.0, "O105–H109": 1.62, "Si115–Cl117": 4.34, "O113–H114": 1.6}, "stiff_vibrations_per_cm": [2197, 3051], "bonded_neighbours_Å": {"O105": "H114 1.00, Si82 1.62", "H109": "Cl117 1.34", "O113": "Si115 1.58, Mg112 1.93", "H114": "O105 1.00", "Si115": "O113 1.58, Cl118 2.02, Cl119 2.02, Cl116 2.11", "Cl117": "H109 1.34"}, "bader_charges_e": {"O105": -1.5, "H109": 0.43, "O113": -1.56, "H114": 0.71, "Si115": 2.98, "Cl117": -0.45}, "gap_eV": {"r²SCAN+rVV10": 5.87, "HSE06-D3(BJ)": 6.9}, "dipole_e_Å": -0.2, "other_bonds_since_the_reactants": "Mg112–Cl116 formed"}, {"state": "the surface after the step", "is": "a minimum", "lengths_Å": {"Si115–O113": 1.58, "H114–O105": 0.99, "O113–H114": 1.67}, "stiff_vibrations_per_cm": [3263], "bonded_neighbours_Å": {"O105": "H114 0.99, Si82 1.61", "O113": "Si115 1.58, Mg112 1.91", "H114": "O105 0.99", "Si115": "O113 1.58, Cl118 2.02, Cl119 2.02, Cl116 2.10"}, "bader_charges_e": {"O105": -1.51, "O113": -1.56, "H114": 0.69, "Si115": 2.98}, "gap_eV": {"r²SCAN+rVV10": 5.84, "HSE06-D3(BJ)": 6.88}, "band_edges_from_the_vacuum_eV": {"r²SCAN+rVV10": {"highest_filled": -7.6, "lowest_empty": -1.76}, "HSE06-D3(BJ)": {"highest_filled": -8.46, "lowest_empty": -1.58}}, "dipole_e_Å": -0.2, "other_bonds_since_the_reactants": "Mg112–Cl116 formed"}, {"state": "the leaving gas", "is": "a molecule of HCl", "lengths_Å": {"H109–Cl117": 1.28}, "stiff_vibrations_per_cm": [2970], "bonded_neighbours_Å": {"H109": "Cl117 1.28", "Cl117": "H109 1.28"}, "bader_charges_e": {"H109": 0.29, "Cl117": -0.29}, "homo_lumo_gap_eV": {"r²SCAN+rVV10": 7.8, "HSE06-D3(BJ)": 8.31}}]}, "structures": {"about": "Positions in Å of the reacting groups and the atoms that hold them, with the vacuum along +z. The slab is periodic in its plane, so two bonded atoms may be printed a cell apart. The minima and saddles are r²SCAN+rVV10's.", "the path's start": "Si82 3.37 2.68 12.69; O105 3.32 1.81 14.09; H109 2.43 1.50 14.33; Mg112 4.69 0.11 14.48; O113 6.14 1.56 14.92; H114 6.70 2.07 14.31; Si115 6.74 1.55 16.49; Cl116 7.86 0.01 17.24; Cl117 4.77 0.24 16.84; Cl118 6.07 2.96 17.80; Cl119 8.52 2.68 15.83", "saddle 1": "Si82 3.38 2.68 12.70; O105 3.34 1.82 14.11; H109 2.46 1.53 14.39; Mg112 4.68 0.08 14.56; O113 6.16 1.53 14.97; H114 6.65 2.08 14.34; Si115 6.90 1.54 16.47; Cl116 7.85 -0.12 17.18; Cl117 4.69 0.12 16.87; Cl118 6.16 2.82 17.85; Cl119 8.61 2.62 15.82", "saddle 2": "Si82 3.39 2.85 12.75; O105 3.34 2.31 14.31; H109 2.68 1.46 15.00; Mg112 4.70 -0.51 14.93; O113 5.40 1.29 15.27; H114 4.26 2.11 14.72; Si115 6.16 1.30 16.66; Cl116 5.78 -0.65 17.37; Cl117 2.28 0.39 15.94; Cl118 5.44 2.61 18.02; Cl119 8.16 1.52 16.51", "the path's end": "Si82 3.38 2.80 12.79; O105 3.22 2.19 14.29; H109 2.16 1.36 15.19; Mg112 4.92 -0.62 14.70; O113 5.22 1.11 15.49; H114 4.06 1.96 14.79; Si115 5.62 0.92 17.01; Cl116 5.30 -1.14 17.28; Cl117 1.41 0.65 16.03; Cl118 4.47 1.92 18.33; Cl119 7.57 1.28 17.41"}, "notes_on_the_results": {"doubts": ["The prepared hydroxide is metastable. "]}, "run_times": ["search for the lowest product with the learned potential PET-MAD and D3(BJ), 3 runs (119 to 133 atoms): 444 to 857 s each on 16 vCPUs (AMD EPYC, Intel Xeon).", "first guesses at the step's saddles with the learned potential PET-MAD and D3(BJ), 3 runs (119 to 133 atoms): 562 to 649 s each on 16 vCPUs (AMD EPYC, Intel Xeon).", "relaxations with a learned potential, and not DFT, 4 runs (114 to 122 atoms): 22 to 80 s each on one shared H100.", "checks of the proposed structures with the learned potential PET-MAD and D3(BJ), 4 runs (119 to 133 atoms): 43 to 507 s each on 8 vCPUs (AMD EPYC, Intel Xeon).", "search for the step's paths with the learned potential PET-MAD and D3(BJ) (119 atoms): 6,389 s on 16 vCPUs (Intel Xeon).", "searches for saddles and their ends with a learned potential, and not DFT, 3 runs (119 atoms): 20 to 491 s each on one shared H100.", "single points of a molecule or a capped cluster in HSE06-D3(BJ), ωB97M-V, r²SCAN+rVV10, in a triple-zeta basis, in PySCF, 3 runs (2 to 20 atoms): 8 to 148 s each on 8 vCPUs (AMD EPYC).", "single points of a molecule or a capped cluster in HSE06-D3(BJ), ωB97M-V, r²SCAN+rVV10, in a triple-zeta basis, in PySCF, 6 runs (23 to 25 atoms): 211 to 333 s each on 16 vCPUs (AMD EPYC)."]}